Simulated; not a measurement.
{"formula": "Ho3CuSiSe7", "space_group": "P6_3", "property": "band gap", "method": {"name": "HSE06, without phonons or spin–orbit coupling", "program": "our DFT code", "known_error": "In our tests on 80 compounds of Cu or Ag, HSE06 missed the measured gap by 0.35 eV on average, and was usually too narrow."}, "notes": ["HSE06's band edges were sought on its k-mesh, at points where the ground state's bands lie at or near their edges, and where its own levels pointed to a narrower gap. So a place that symmetry doesn't fix is usually taken from those bands, and is only rough.", "Real 4f levels can lie within the gap, and absorb light below it.", "Coordinates of k are in the reciprocal axes of the conventional cell.", "The remaining notes are on the crystal's structure and ground state.", "Ho is calculated as trivalent, with its 4f electrons held in the core, so their moment and levels are left out. Its PAW file is pslibrary's, regenerated with an added f projector that was set by agreement with VASP."], "structure": {"cell": {"a": 10.226, "c": 6.039}, "sites": [["Ho", "6c", 0.1373, 0.357, 0], ["Cu", "2a", 0, 0, 0.4378], ["Si", "2b", "1/3", "2/3", 0.5903], ["Se", "2b", "1/3", "2/3", 0.2162], ["Se", "6c", 0.0996, 0.5762, 0.7439], ["Se", "6c", 0.1034, 0.2617, 0.4575]], "relaxed_in": "r²SCAN", "starting_structure": "a calculated one from the Materials Project"}, "values": {"band_gap_eV": 2.51, "gap_type": "indirect", "valence_top_at": "near k = (0, 0, 0.25)", "conduction_bottom_at": "K", "least_direct_gap_eV": 2.63, "least_direct_gap_at": "near k = (0, 0, 0.29)"}, "ground_state": {"method": "r²SCAN", "program": "our DFT code", "energy_above_hull_meV_per_atom": 8, "band_gap_eV": 1.98, "magnetic_order_without_4f_moments": "none"}, "run_times": {"this_property": ["Our DFT code, HSE06 single point with band energies (24 atoms, 36 k-points, bands at 4 k-points): 6.0 min on 32 vCPUs (AMD EPYC)."]}}